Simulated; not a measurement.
{"formula": "Mg2ZnO3", "space_group": "Cmc2_1", "property": "dielectric response", "method": {"name": "r²SCAN perturbation theory, at 0 K", "program": "dft", "known_error": "In our tests against measurements, in r²SCAN, electronic permittivities of main-group and closed-shell compounds were typically 4% too high (65 crystals), and static ones under 20 were 4% off (85, mostly measured at room temperature)."}, "notes": ["The indices and the reflectance, at normal incidence, hold well below the gap and above the vibrations, and the polarisability is by Clausius and Mossotti's relation. A single permittivity is a mean over directions, and the single index and the reflectance follow from the mean electronic permittivity. The principal indices are listed lowest first, and the birefringence is their spread.", "Tensors have x along a and y in the plane of a and b, and a Born tensor is that of the atom at its site's listed position, with a row for each direction of the field. An element's sites are numbered in the structure's order.", "The listed frequencies are harmonic, at Γ and transverse, with each degenerate set given once. Stability away from Γ wasn't calculated.", "The static permittivity is for a cell that keeps its shape, so it leaves out any part from a piezoelectric strain.", "The remaining notes are on the crystal's structure and ground state.", "The gap in r²SCAN is typically 20 to 30% too narrow, by our tests."], "caution": "The crystal's structure or ground state is in some doubt; see the notes after the results.", "values": {"static_permittivity": 6.54, "electronic_permittivity": 3.17, "ionic_permittivity": 3.37, "refractive_index": 1.78, "principal_refractive_indices": [1.772, 1.773, 1.796], "birefringence": 0.024, "reflectance_below_the_gap": 0.079, "electronic_polarisability_Å3_per_formula_unit": 7.1, "static_permittivity_tensor": [[6.16, 0, 0], [0, 6.15, 0], [0, 0, 7.3]], "electronic_permittivity_tensor": [[3.14, 0, 0], [0, 3.14, 0], [0, 0, 3.23]], "born_charges_e": [{"site": "Mg", "mean": 1.87, "tensor": [[1.85, 0.11, -0.05], [-0.09, 1.85, 0.03], [0.06, -0.04, 1.9]]}, {"site": "Zn", "mean": 1.97, "tensor": [[1.94, 0, 0], [0, 1.93, 0.07], [0, -0.09, 2.04]]}, {"site": "O1", "mean": -1.92, "tensor": [[-1.67, 0, 0], [0, -1.95, -0.09], [0, -0.09, -2.14]]}, {"site": "O2", "mean": -1.89, "tensor": [[-1.98, 0.08, 0.08], [0.16, -1.84, -0.05], [0.06, -0.03, -1.85]]}], "infrared_active_frequencies_cm-1": [134, 173, 191, 208, 246, 281, 286, 340, 377, 378, 411, 422, 456, 474, 481, 501, 507, 511, 526, 530, 533, 542, 544, 555, 561], "permittivity_that_each_adds": [0.0, 0.0, 0.08, 0.04, 0.09, 0.0, 0.02, 0.03, 0.01, 0.05, 0.01, 0.89, 0.34, 0.36, 0.23, 0.33, 0.08, 0.43, 0.06, 0.0, 0.02, 0.05, 0.15, 0.0, 0.1], "other_optical_frequencies_cm-1": [133, 221, 276, 345, 463, 508, 528, 549], "highest_polar_longitudinal_frequency_cm-1": 692}, "structure": {"cell": {"a": 9.781, "b": 5.645, "c": 5.131}, "sites": [["Mg", "8b", 0.1663, 0.168, 0], ["Zn", "4a", 0, 0.3324, 0.4979], ["O", "4a", 0, 0.3329, 0.8865], ["O", "8b", 0.1677, 0.1648, 0.3856]], "relaxed_in": "r²SCAN", "starting_structure": "a calculated one from the Alexandria database"}, "ground_state": {"method": "r²SCAN", "program": "dft", "energy_above_hull_meV_per_atom": 72, "magnetic_order": "none"}, "notes_on_the_results": {"notes": ["Of the 3.37 that the ions add to the mean permittivity, 0.89 comes from the vibration at 422 cm⁻¹ (kinetic energy 72% O and 23% Mg), 0.43 from that at 511 cm⁻¹ (64% O and 36% Mg) and 0.36 from that at 474 cm⁻¹ (79% O and 18% Mg). The polar vibrations' mean frequency, weighted by what each adds and taken over inverse squares, is 439 cm⁻¹. That leaves out those under 208 cm⁻¹, which together add only 0.09.", "The lowest optical vibration's kinetic energy is 69% Zn, 17% O and 14% Mg, and the highest one's 76% O and 24% Mg.", "The remaining notes are on the crystal's structure and ground state.", "Another structure of this formula, one from the Materials Project in space group P-3m1, lies 38 meV per atom below the crystal."]}, "run_times": {"this_property": ["r²SCAN DFPT Γ-point phonons, permittivity and Born charges with their ground state (12 atoms, 72 k-points, further k-points of its own for the field's response): 24 s on 16 vCPUs (AMD EPYC)."]}}